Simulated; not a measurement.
{"formula": "CaMgSi2O6", "space_group": "C2/c", "property": "doping limits", "method": {"name": "r²SCAN supercells of the charged native defects, at one k-point, corrected for their size, and set against HSE06's band edges", "program": "VASP 6.6.1, with our DFT code for the band edges and the permittivity, and pydefect 0.10.1 for the correction", "known_error": "Where two crystals' limits differed by 0.75 eV or more, the one with the lower value had reached the higher measured carrier density in 26 of 26 p-type pairs, mostly against three oxides, and 36 of 47 n-type ones, and in wide gaps the limits can be too hopeful by 0.7 eV or more."}, "notes": ["The limits are from vacancies of Ca, Mg, Si and O; interstitial Ca, Mg, Si and O; the antisites O on Ca, O on Mg, O on Si, Ca on O, Mg on O, Si on O, Si on Ca, Si on Mg and Mg on Si. Net charges are in brackets, with any spin. With its electrons paired, each is taken at its usual charges, or, if it has none, at growing charges of both signs, up to one that is too great for it, and beyond 4 only as far as its ions' full charges lead. Unpaired electrons are tried where one of those states has a level for them. A listed state needn't be the defect's stable one anywhere in the gap, and at a high charge may include carriers that the host traps beside it. The supercell has 80 atoms, and its images lie 9.8 Å apart. There, at one mean-value k-point, away from Γ, VASP relaxed 153 defect structures with PBEsol, and then, with r²SCAN, each defect's best at each charge that it held. A relaxation stops, often at its first step in the second functional, once it is predicted to gain under 4 meV more in the first or 8 meV in the second, and that gain is counted. One that runs out of steps may have up to 50 meV left. The size correction (after Kumagai and Oba) uses a static permittivity of 7.3 to 9.5 by axis.", "A limit is the Fermi level at which the first of these native defects costs nothing, and says nothing of whether a dopant dissolves or is shallow.", "The remaining notes are on the crystal's structure and ground state.", "The gap in r²SCAN is typically 20 to 30% too narrow, by our tests."], "caution": "Some of these results are doubtful; see the notes after them.", "values": {"host_band_gap_eV": 7.01, "p_type_limit_above_valence_band_eV": 1.16, "n_type_limit_below_conduction_band_eV": 1.23, "growth_for_these_limits": "the best for each doping", "are_only_lower_bounds": true}, "structure": {"cell": {"a": 9.759, "b": 8.907, "c": 5.26, "beta": 105.98}, "sites": [["Ca", "4e", 0, 0.1993, 0.25], ["Mg", "4e", 0, 0.5913, 0.25], ["Si", "8f", 0.2136, 0.0935, 0.7691], ["O", "8f", 0.1157, 0.4123, 0.1425], ["O", "8f", 0.1382, 0.2505, 0.6798], ["O", "8f", 0.1494, 0.0174, 0.0028]], "relaxed_in": "r²SCAN", "starting_structure": "a measured one from the Crystallography Open Database"}, "ground_state": {"method": "r²SCAN", "program": "our DFT code", "energy_above_hull_meV_per_atom": 0, "magnetic_order": "none"}, "notes_on_the_results": {"notes": ["Aligned by the mean electrostatic potential, HSE06's valence-band top lies 0.84 eV below r²SCAN's, and its conduction-band bottom 0.22 eV above r²SCAN's, whose gap is 5.95 eV with the supercell's settings. The chemical potentials are bounded by the crystal's competing phases, calculated in our DFT code with r²SCAN at 0 K, and by O₂ at 1000 K and 1 bar, with free energies from CODATA and the NIST-JANAF tables. Any lower form of its own formula is ignored.", "p-type limit: 1.16 eV, counted from the valence-band top into the gap. With the Fermi level there, the O vacancy (2+) costs nothing. This is in the growth that favours p-type doping most, with chemical potentials, counted from the elements at 0 K, of −5.86 eV for Ca, −5.04 eV for Mg, −7.22 eV for Si and −1.10 eV for O, in equilibrium with O₂ gas at 1000 K and 1 bar, solid CaSiO₃ from the Materials Project and solid CaMgSiO₄ from the Materials Project.", "In that growth, with the Fermi level at the valence-band top, the formation energies, in the order in which the donors would pin it, are −2.33 eV for the O vacancy (2+), −1.91 eV for Si on Mg (2+), −3.06 eV for Ca on O (4+), −2.55 eV for Mg on O (4+), −0.61 eV for interstitial Ca (2+), −0.29 eV for Si on Ca (2+), 0.02 eV for Si on O (6+), 0.06 eV for interstitial Mg (2+), 0.69 eV for interstitial Si (4+), 1.07 eV for Si on O (5+, spin 1/2), 0.83 eV for Mg on O (3+, spin 1/2), 1.76 eV for Si on O (4+), 1.40 eV for Ca on O (3+, spin 1/2), 3.99 eV for interstitial Si (3+, spin 1/2), 5.42 eV for Si on O (3+, spin 1/2), 3.91 eV for Mg on O (2+), 4.12 eV for Ca on O (2+), 2.92 eV for the O vacancy (+, spin 1/2), 3.29 eV for Si on Ca (+, spin 1/2), 3.57 eV for Si on Mg (+, spin 1/2), 8.01 eV for O on Mg (2+), 8.11 eV for Si on O (2+), 5.55 eV for interstitial Mg (+, spin 1/2), 5.61 eV for O on Si (+, spin 1/2), 5.76 eV for O on Ca (+, spin 1/2), 5.79 eV for interstitial Ca (+, spin 1/2), 8.74 eV for O on Mg (+, spin 1/2), 9.60 eV for Mg on O (+, spin 1/2) and 12.54 eV for Si on O (+, spin 1/2). Around the O vacancy (2+), one Si atom nearby moves 1.2 Å away from the site, and then has 4 O at 1.58 to 1.72 Å.", "n-type limit: 1.23 eV, counted from the conduction-band bottom into the gap. With the Fermi level there, the Ca vacancy (2−) costs nothing. This is in the growth that favours n-type doping most, with chemical potentials, counted from the elements at 0 K, of −2.25 eV for Ca, −1.43 eV for Mg, 0.00 eV for Si and −4.71 eV for O, in equilibrium with elemental Si, solid CaSiO₃ from the Materials Project and solid CaMgSiO₄ from the Materials Project.", "In that growth, with the Fermi level at the conduction-band bottom, the formation energies, in the order in which the acceptors would pin it, are −2.46 eV for the Ca vacancy (2−), −1.76 eV for Mg on Si (2−), −1.17 eV for the Mg vacancy (2−), −2.21 eV for O on Ca (4−), −1.34 eV for O on Mg (4−), −0.67 eV for the Si vacancy (4−), −0.28 eV for interstitial O (2−), 0.27 eV for O on Si (6−), 1.14 eV for O on Ca (3−, spin 1/2), 2.13 eV for O on Si (5−, spin 1/2), 2.19 eV for Si on O (4−), 1.75 eV for the Si vacancy (3−, spin 1/2), 1.95 eV for O on Mg (3−, spin 1/2), 2.04 eV for Si on O (2−), 5.29 eV for Mg on O (5−, spin 1/2), 4.51 eV for O on Si (4−), 3.39 eV for Si on O (3−, spin 1/2), 4.75 eV for Mg on O (4−), 6.97 eV for Ca on O (5−, spin 1/2), 4.35 eV for Mg on O (3−, spin 1/2), 5.91 eV for Ca on O (4−), 5.93 eV for Ca on O (3−, spin 1/2), 4.05 eV for Mg on O (2−), 6.47 eV for O on Si (3−, spin 1/2), 4.40 eV for O on Ca (2−), 4.87 eV for O on Mg (2−), 2.50 eV for Mg on Si (−, spin 1/2), 2.85 eV for the Ca vacancy (−, spin 1/2), 6.01 eV for Ca on O (2−), 3.35 eV for interstitial O (−, spin 1/2), 3.77 eV for Si on O (−, spin 1/2), 4.00 eV for the Mg vacancy (−, spin 1/2), 9.14 eV for O on Si (2−), 5.48 eV for Mg on O (−, spin 1/2), 7.65 eV for Ca on O (−, spin 1/2), 8.98 eV for O on Ca (−, spin 1/2), 9.95 eV for O on Mg (−, spin 1/2) and 12.57 eV for O on Si (−, spin 1/2). Where a defect costs more at a greater charge, by these energies it never takes that charge with the Fermi level in the gap. Around the Ca vacancy (2−), its 8 nearest O (at first 2.34 to 2.74 Å away) move by up to 0.2 Å outwards.", "HSE06 often falls short in a gap this wide. DD-RSH-CAM, a hybrid whose exact exchange follows the crystal's screening in r²SCAN, puts the band edges 9.2 eV apart, by our DFT code and without spin–orbit coupling. In oxides that is often 0.5 eV or more too wide. With its edges in place of HSE06's, the same defects would give a p-type limit of 2.77 eV and an n-type limit of 1.85 eV. That can't be trusted across so large a difference, but the limits from HSE06 are probably too hopeful.", "O on Ca (2+), O on Mg (4+), O on Mg (3+) and O on Si (2+) are left out, since each doesn't hold that charge here, and takes electrons from the valence band or from distant atoms. Whether a defect holds a charge was tested only in PBEsol or r²SCAN, so a state that is left out might be held with the Fermi level between r²SCAN's band edge and HSE06's. A hole or an electron in a wide orbital that is made of a band's own states is taken to move with that band's edge from r²SCAN to HSE06. The formation energies above include that change, which is 0.84 eV for O on Mg (+, spin 1/2).", "The remaining notes are on the crystal's structure and ground state.", "Learned potentials relaxed some other structures of this formula and put them higher, and DFT didn't calculate them, so one may still be lower."]}, "run_times": {"this_property": ["Our DFT code, r²SCAN single point (20 atoms, 45 k-points): 6 s on 4 vCPUs (AMD EPYC).", "Our DFT code, HSE06 single point (20 atoms, 30 k-points): 35 s on 16 vCPUs (AMD EPYC).", "Our DFT code, r²SCAN single point with band energies (20 atoms, 90 k-points, bands at 4 k-points): 21 s on 4 vCPUs (AMD EPYC).", "Our DFT code, r²SCAN DFPT Γ-point phonons, permittivity and Born charges with their ground state (20 atoms, 45 k-points, further k-points of its own for the field's response): 82 s on 16 vCPUs (Intel Xeon).", "pydefect, finite-size charge corrections, 220 runs: 2 to 6 s each on 4 vCPUs, summing to 10 min.", "Our DFT code, r²SCAN DFPT permittivity and Born charges with their ground state (20 atoms, 45 k-points, further k-points of its own for the field's response): 10 s on 16 vCPUs (AMD EPYC).", "Our DFT code, RPA@r²SCAN dielectric matrix at one q-point with its ground state (20 atoms, 2 k-points, 917 empty bands, 150 eV screening cutoff): 17 s on 16 vCPUs (AMD EPYC).", "Our DFT code, DD-RSH-CAM single point (20 atoms, 30 k-points): 45 s on 16 vCPUs (AMD EPYC).", "Its runs, timed or not, include those on the perfect crystal, and any on an element, but not those behind its hull of competing phases."]}}